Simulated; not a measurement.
{"formula": "Sr2IrCuC", "space_group": "P4/mmm", "property": "orbital make-up of the electronic states", "method": {"name": "r²SCAN, with Löwdin's projections of the states", "program": "our DFT code", "known_error": "In our tests on 61 crystals, our DFT code and VASP agreed within 0.05 eV on a centre and 1 point on a share nine times in ten, but another choice of orbitals often changes a share by 10 to 60% of itself, and typically moves a centre by 0.1 eV, or by 0.3 for an early metal's d and 0.7 for a metal's p."}, "notes": ["Our DFT code projects the states on free atoms' orbitals, made orthogonal by Löwdin's method, and our own script averages over energy, so counts and shares are approximate.", "A shell's centre is the mean energy of the middle 80% of its filled states, over all its element's atoms, and its marks are the means around their 10% and 90% points. Its count includes its share of the bonds, so a formally empty shell has one too.", "Energies are from the Fermi level, and states are counted down to −12 eV, or −17 for C 2p. A shell may have gaps between its marks, so its centre is a mean and needn't be a level. Weight in a distant band can pull a mark far out, and the centre too.", "Densities of states are of both spins, and are converged to about 5%, except beside narrow peaks and in dips. Those at the Fermi level are averaged over about 0.1 eV, so beside a steep edge they take in its tail.", "The rest of the states lies in shells that aren't named, such as most elements' outer s, or in no orbital, as between the atoms. Most metals' empty p shells aren't projected on, so their neighbours' counts and shares take in part of that weight.", "The empty d shell of Sr is projected on for the shares, and not for the counts.", "The d shell of Sr is wide enough to take in part of the neighbours' states, so its weight at the Fermi level can be too high.", "These states are calculated without spin–orbit coupling, which would split Ir 5d."], "values": {"filled_shells": {"Ir 5d": {"electrons_per_atom": 8.0, "centre_eV": -2.57, "lower_mark_eV": -5.1, "upper_mark_eV": -1.3}, "Cu 3d": {"electrons_per_atom": 9.9, "centre_eV": -2.34, "lower_mark_eV": -2.6, "upper_mark_eV": -2.0}, "C 2p": {"electrons_per_atom": 3.6, "centre_eV": -3.21, "lower_mark_eV": -5.7, "upper_mark_eV": -0.8}}, "states_at_the_fermi_level_per_eV_per_atom": 0.35, "mean_states_per_eV_per_atom_in_ranges_from_the_fermi_level": {"−1.5 to 0 eV": 0.44, "−0.3 to 0 eV": 0.29, "0 to 0.3 eV": 0.42, "0 to 1.5 eV": 0.38}, "shares_at_the_fermi_level_percent": {"Sr 4d": 47, "Ir 5d": 17, "C 2p": 14, "Cu 3d": 2, "the rest": 21}, "states_at_the_fermi_level_per_eV_per_atom_of_its_element": {"Sr 4d": 0.41, "Ir 5d": 0.29, "Cu 3d": 0.032, "C 2p": 0.24}}, "structure": {"cell": {"a": 5.459, "c": 3.835}, "sites": [["Sr", "2e", 0, 0.5, 0.5], ["Ir", "1a", 0, 0, 0], ["Cu", "1c", 0.5, 0.5, 0], ["C", "1b", 0, 0, 0.5]], "relaxed_in": "r²SCAN", "starting_structure": "a calculated one from the Alexandria database"}, "ground_state": {"method": "r²SCAN", "program": "our DFT code", "energy_above_hull_meV_per_atom": 95, "magnetic_order": "none"}, "notes_on_the_results": {"notes": ["Within 1.5 eV of the Fermi level the density of states, per eV and atom and averaged over about 0.1 eV, is highest (0.83) at the lower end of that range. Within 1.5 eV of the Fermi level it is lowest (0.24) at −0.45 eV."]}, "run_times": {"this_property": ["Our DFT code, r²SCAN single point with density of states, 2 runs (5 atoms, 441 k-points, 2,448-point k-mesh for the density of states): 24 to 27 s each on 4 vCPUs (AMD EPYC).", "Of these, the runs added for the analysis of the shells (methods run: r²SCAN) used 1.8 vCPU-minutes.", "Of these, the runs added for the analysis of the Fermi level (methods run: r²SCAN) used 96 vCPU-seconds.", "A calculation may also rest on runs that weren't added for it."]}}